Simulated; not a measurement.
{"formula": "Sr2Cu2Zn3", "space_group": "C2/m", "property": "relaxed structure and formation energy", "method": {"name": "r²SCAN", "program": "dft", "known_error": "On alloys and other crystals with few anions or none in our tests, it missed measured formation enthalpies by 0.05 eV per atom and volumes by 1.5% on average. Its competing phases and elements may have used any of our builds. Put on one zero, their energies agreed within 0.13 meV per atom in nine of ten, but about one magnetic run in fifty ended in another state."}, "notes": ["A learned potential took the relaxation's first steps, and DFT finished it. No distortion of lower symmetry was looked for, except any that an order of spins or orbitals brings, so the crystal may be unstable against one.", "The hull is built from a list of measured and predicted phases of these elements, in the same method. Most of those were relaxed by a learned potential and then loosely by DFT, which in a few left the potential's cell as it was.", "In our tests the cohesive energies of 22 transition metals missed by 0.4 eV per atom on average, and a compound carries its elements' errors in proportion.", "The states at the Fermi level are averaged over about 0.1 eV.", "A label such as Zn1 counts that element's sites, in the structure's order.", "The formation energy is relative to fcc Sr (ferromagnetic in r²SCAN, unlike the real metal; the moments lower that metal by about 8 meV per Sr atom), fcc Cu and hcp Zn.", "Our list of phases has no other structure of this formula, so none was compared."], "values": {"formation_energy_eV_per_atom": -0.17, "energy_above_hull_meV_per_atom": 27, "cohesive_energy_eV_per_atom": 2.43, "band_gap_eV": 0.0, "states_at_fermi_level_per_eV_per_atom": 0.5, "unenhanced_sommerfeld_coefficient_mJ_per_K2_per_mol_of_atoms": 1.19, "density_g_per_cm3": 5.63, "volume_Å3_per_atom": 20.99, "magnetic_order": "none", "dimensions_of_bonding": 3, "is_polar": false, "nearest_neighbours_Å": {"Cu–Zn": 2.5, "Sr–Cu": 3.05}, "neighbours": {"Sr": "4 Cu (1 at 3.05, 2 at 3.27 and 1 at 3.31 Å), 8 Zn at 3.23 to 3.53 Å and 3 Sr (1 at 3.49 and 2 at 3.80 Å)", "Cu": "5 Zn (2 at 2.50, 2 at 2.57 and 1 at 2.61 Å), 1 Cu at 2.85 Å and 4 Sr (1 at 3.05, 2 at 3.27 and 1 at 3.31 Å)", "Zn1": "4 Cu at 2.50 Å, 2 Zn at 2.75 Å and 6 Sr (4 at 3.51 and 2 at 3.53 Å) [icosahedron]", "Zn2": "3 Cu (2 at 2.57 and 1 at 2.61 Å), 3 Zn (2 at 2.67 and 1 at 2.75 Å) and 5 Sr (1 at 3.23, 2 at 3.36 and 2 at 3.49 Å)"}, "lowest_mixture_of_other_formulas": [{"formula": "SrCu2Zn", "space_group": "R-3m", "share_of_atoms": 0.571, "formation_energy_eV_per_atom": -0.161, "structure_is_from": "OQMD"}, {"formula": "SrZn2", "space_group": "Imma", "share_of_atoms": 0.429, "formation_energy_eV_per_atom": -0.246, "structure_is_from": "the Materials Project"}], "energy_above_that_mixture_meV_per_atom": 27}, "structure": {"cell": {"a": 11.123, "b": 4.098, "c": 7.48, "beta": 120.49}, "sites": [["Sr", "4i", 0.3675, 0, 0.2404], ["Cu", "4i", 0.3746, 0, 0.8031], ["Zn", "2a", 0, 0, 0], ["Zn", "4i", 0.1607, 0, 0.4261]], "relaxed_in": "r²SCAN", "before_relaxation": {"source": "a calculated one from the Alexandria database", "space_group": "C2/m", "cell": {"a": 11.106, "b": 4.175, "c": 7.551, "beta": 119.96}, "sites": [["Sr", "4i", 0.3653, 0, 0.2391], ["Cu", "4i", 0.3739, 0, 0.8027], ["Zn", "2a", 0, 0, 0], ["Zn", "4i", 0.1562, 0, 0.4275]]}}, "notes_on_the_results": {"notes": ["The relaxed crystal is itself among the listed phases, one from Alexandria.", "No lower state came from starting with parallel spins."]}, "run_times": {"relaxation_and_ground_state": ["The learned potential PET-MAD, first guess at the structure, which DFT may not use (7 atoms): 16 s on 4 vCPUs (AMD EPYC).", "r²SCAN single point, 4 runs (7 atoms): from 12 s (240 k-points, light settings) to 20 s (240 k-points, spin-polarised, light settings) on 4 vCPUs (AMD EPYC), summing to 64 s.", "r²SCAN single point (7 atoms, 672 k-points): 10 s on 16 vCPUs (AMD EPYC).", "r²SCAN relaxation, 2 runs (7 atoms): 8 s (240 k-points, 5 steps) and 14 s (672 k-points, 4 steps) on 16 vCPUs (AMD EPYC).", "r²SCAN single point with band energies (7 atoms, 288 k-points, bands at 418 k-points): 15 s on 16 vCPUs (AMD EPYC).", "Together these used 18 vCPU-minutes."]}}